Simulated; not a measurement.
{"material": "amorphous SiO₂/largely crystalline HfO₂ with an oxide layer of 75% Dy and 25% B", "family": "dipole layers between amorphous silica and largely crystalline hafnia", "design": {"dopant": "Dy", "codopant": "B", "share": 25}, "added_cations_1e14_per_cm2": {"B": 1.81, "Dy": 5.44}, "method": "Learned potentials made this structure. NEP89 quenched the two films, and PET-MAD relaxed them, and then, with every mass set to 25 u, melted the middle of the stack at 5000 K, held it at 3200 K for 4.5 ps, cooled it to 1400 K in 9 ps and then to 100 K, and relaxed it. r²SCAN in our DFT code at 500 eV (PAW, Γ point, dipole correction) then relaxed it for up to 12 steps, towards 0.12 eV/Å. Atoms tagged 0 stayed where the potentials put them, and those tagged 2 moved as one body. The undoped stacks' and crystalline oxides' values were calculated beforehand in our DFT code, with the same PAW files. A threshold shift is the vacuum step of a blank, which is the same stack with a layer of HfO₂, less this stack's. The learned potential is poor for open 4f shells, so it melted Y in place of Dy, and only the DFT relaxation tells the two apart. There Dy is trivalent, with its 4f electrons held in the core, so their levels are left out of the gap.", "check_against_measurements": "This method missed its check: for six elements, differences between mean shifts were 0.32 V off, where 0.25 was allowed and predicting no change gives 0.44. That supports a large change's direction, and not its size. The other quantities are unchecked. No measured shift was compared for B. Measured with Dy alone, in other stacks: about −0.25 V from a 1 nm cap, of which an unknown share reached the interface (Van Elshocht et al., Journal of Vacuum Science and Technology B 27, 209, 2009).", "limits": "There is no silicon channel, gate metal or fixed charge, and the layer was put at the interface by hand. The potentials have no explicit long-range electrostatics. PET-MAD's energies favour large dipoles more than r²SCAN's do, so it probably exaggerates differences between layers. The slab's free faces can set its gap. The melt's height is fixed by an assumed volume for each oxide, which the added thickness mostly repeats.", "note": "This is one small glass. Its step scatters from glass to glass by 0.6 to 1.2 V, depending on the layer, so only the mean of many is a prediction. A state's shares are as our DFT code divides it among the atoms, and another division would give other shares.", "caution": "Some of these results are doubtful; see the notes after them.", "zero_of_the_shifts": "The blank only adds HfO₂ to HfO₂, which should shift nothing, yet its vacuum step lies 0.26 ± 0.05 V from that of the stack with no layer, for an unknown cause. So the zero of these shifts is unsure by about that much, and those from the blank were mostly more negative than the measured ones. This layer's mean shift is negative from the blank and positive from the stack with no layer, so the calculation doesn't show which way it moves a threshold.", "threshold_shift_of_all_cells_V": {"mean": -0.259, "standard_error": 0.069, "cells": 128, "mean_from_the_stack_with_no_layer": 0.006}, "r2SCAN": {"vacuum_step_hafnia_less_silica_eV": -0.333, "slab_gap_eV": 4.108, "highest_filled_state_shares": {"O": 0.96, "Si": 0.0, "Hf": 0.04, "Dy": 0.0, "B": 0.0}, "lowest_empty_state_shares": {"O": 0.62, "Si": 0.11, "Hf": 0.07, "Dy": 0.19, "B": 0.0}, "threshold_shift_V": -0.944, "largest_force_left_eV_per_angstrom": 0.114, "dopants": {"B": {"effective_coordination_number": 2.98, "oxygen_bond_angstrom": 1.375, "share_of_its_oxygens_on_Si": 0.2, "share_of_its_oxygens_on_Hf": 0.2}, "Dy": {"effective_coordination_number": 5.08, "oxygen_bond_angstrom": 2.237, "share_of_its_oxygens_on_Si": 0.3, "share_of_its_oxygens_on_Hf": 0.7}}, "Si_O_Si_bridges": 44, "oxygens_on_one_Si": 8, "O_O_bonds": 0}, "structure_from_the_learned_potentials": {"cell_angstrom": [10.5, 10.5, 29.0], "elements": "O O O O O O Si O Si Si Si O O O O O Si Si Si O O O O O O Si Si Si O O O Si O O O O Si O O O O Si O O O O Si Si O O Si Si O O Si O O O O O Si Si Si Si O O O Si O O O Si O O Hf O O Hf Hf Hf O O O Hf O O O O Hf O O O Hf O O Hf O O O O Hf O Hf O O Hf O O O O O O Hf Hf Hf O Hf Hf O O O Hf Hf O Hf O O O Hf O Hf O O O O O O O O Hf Hf O O Hf Dy O Dy O Dy O O O B B O O Dy O Dy O O O Dy O", "tags": "01000110010010111010110110011101111010000110111101110000110000011010101022221112112112212212212122211122122221112211111112221112121121212122221111111111111111111111", "positions_angstrom": [[2.609, 7.785, 8.233], [5.699, 6.133, 11.736], [5.663, 5.964, 8.45], [4.306, 8.141, 6.285], [8.296, 1.01, 6.122], [8.134, 1.785, 11.606], [8.7, 3.283, 11.28], [8.242, 5.737, 7.445], [5.286, 4.387, 8.384], [0.49, 7.112, 11.982], [10.488, 8.053, 6.399], [6.395, 3.799, 7.375], [2.204, 3.36, 12.262], [2.153, 3.563, 5.665], [5.406, 3.923, 9.936], [1.338, 9.764, 9.367], [1.024, 4.292, 11.789], [8.825, 5.439, 5.959], [1.256, 8.167, 9.059], [3.838, 4.085, 7.722], [4.833, 0.71, 10.473], [2.946, 8.518, 14.451], [0.274, 1.742, 5.955], [4.913, 3.816, 12.466], [5.71, 10.457, 12.932], [6.728, 1.001, 6.452], [0.624, 3.317, 6.199], [4.439, 0.373, 12.033], [7.757, 6.991, 9.692], [9.226, 3.329, 9.731], [6.477, 1.127, 8.08], [5.811, 0.184, 9.261], [1.284, 5.762, 12.432], [7.104, 10.152, 10.182], [3.386, 3.684, 14.57], [6.797, 8.0, 7.469], [0.309, 3.32, 9.274], [1.538, 8.068, 5.881], [9.853, 0.628, 8.149], [2.889, 5.972, 6.21], [6.051, 10.086, 6.028], [2.242, 9.376, 13.25], [0.89, 1.859, 9.74], [4.785, 4.361, 5.305], [3.802, 1.56, 12.868], [1.057, 4.428, 10.178], [3.582, 3.134, 13.105], [0.212, 0.407, 9.493], [9.567, 6.902, 5.661], [9.996, 3.776, 12.184], [6.826, 9.649, 13.794], [8.225, 0.207, 11.267], [9.976, 4.324, 5.629], [4.895, 9.647, 8.349], [7.15, 6.618, 8.262], [6.222, 2.207, 5.468], [10.206, 1.665, 14.396], [0.845, 7.406, 10.435], [7.487, 4.775, 5.196], [0.604, 3.731, 7.753], [3.409, 4.463, 6.188], [5.507, 8.925, 7.031], [6.265, 3.812, 5.754], [5.829, 4.569, 11.387], [3.315, 9.673, 12.07], [0.049, 7.833, 8.051], [7.461, 4.283, 11.589], [2.859, 7.511, 6.649], [9.456, 6.753, 12.5], [9.984, 9.557, 6.05], [9.702, 10.424, 10.674], [9.77, 0.587, 6.542], [8.936, 3.702, 21.79], [1.943, 8.953, 21.797], [7.186, 10.367, 22.275], [3.686, 1.307, 23.804], [0.136, 4.934, 20.209], [3.767, 1.116, 18.631], [2.032, 3.675, 19.582], [5.438, 2.454, 23.378], [1.658, 5.117, 18.203], [5.833, 4.743, 17.825], [3.692, 8.998, 23.755], [9.389, 5.843, 14.562], [1.222, 7.86, 17.818], [1.939, 6.232, 21.987], [7.189, 6.558, 23.8], [0.236, 7.679, 20.112], [7.188, 5.117, 22.274], [1.939, 3.704, 21.793], [9.099, 4.843, 18.062], [5.441, 3.7, 21.791], [3.688, 10.366, 22.279], [8.942, 7.546, 18.251], [8.938, 8.951, 21.794], [7.594, 4.086, 16.8], [0.19, 6.558, 23.802], [5.437, 0.98, 21.99], [7.188, 1.308, 23.8], [0.646, 5.796, 15.392], [0.058, 6.325, 18.652], [6.843, 2.41, 16.079], [8.937, 2.455, 23.375], [3.69, 3.749, 23.749], [3.663, 7.815, 19.12], [1.94, 7.702, 23.38], [1.939, 0.981, 21.989], [0.188, 1.309, 23.802], [3.69, 6.556, 23.8], [3.654, 2.423, 20.136], [5.34, 10.222, 17.972], [3.838, 5.006, 19.93], [0.188, 10.368, 22.278], [3.689, 5.117, 22.274], [9.015, 9.011, 19.629], [7.121, 10.05, 15.324], [5.387, 3.716, 19.673], [4.648, 6.47, 17.879], [7.224, 4.428, 20.183], [2.092, 10.462, 18.196], [6.253, 7.48, 18.77], [5.439, 7.704, 23.376], [1.938, 2.454, 23.378], [0.188, 8.999, 23.753], [5.41, 9.002, 19.629], [3.682, 10.171, 20.174], [8.584, 10.16, 17.836], [8.938, 0.978, 21.987], [1.908, 8.89, 19.512], [5.437, 8.952, 21.791], [6.981, 0.955, 17.378], [7.208, 9.906, 20.17], [5.439, 6.229, 21.985], [0.344, 2.499, 19.45], [7.186, 9.0, 23.75], [5.498, 7.504, 16.342], [7.188, 3.751, 23.752], [5.674, 2.061, 18.578], [0.185, 3.75, 23.749], [0.188, 5.118, 22.275], [8.939, 7.704, 23.379], [8.939, 6.23, 21.988], [0.1, 10.209, 19.949], [9.095, 3.589, 19.656], [2.116, 4.219, 16.236], [8.06, 9.732, 12.592], [0.121, 0.965, 17.844], [8.321, 2.354, 18.215], [7.623, 8.045, 16.551], [6.448, 8.06, 13.706], [9.146, 3.756, 15.121], [3.457, 6.06, 16.265], [10.043, 2.706, 15.295], [0.518, 0.556, 14.658], [1.017, 8.364, 12.845], [1.445, 0.22, 13.677], [1.028, 8.062, 15.745], [2.725, 2.687, 17.826], [4.561, 6.938, 14.595], [0.346, 2.709, 16.394], [9.399, 7.714, 15.234], [7.664, 5.773, 15.645], [7.443, 7.405, 11.685], [0.436, 10.311, 15.784]]}, "structure_after_r2SCAN": {"cell_angstrom": [10.5, 10.5, 29.0], "elements": "O O O O O O Si O Si Si Si O O O O O Si Si Si O O O O O O Si Si Si O O O Si O O O O Si O O O O Si O O O O Si Si O O Si Si O O Si O O O O O Si Si Si Si O O O Si O O O Si O O Hf O O Hf Hf Hf O O O Hf O O O O Hf O O O Hf O O Hf O O O O Hf O Hf O O Hf O O O O O O Hf Hf Hf O Hf Hf O O O Hf Hf O Hf O O O Hf O Hf O O O O O O O O Hf Hf O O Hf Dy O Dy O Dy O O O B B O O Dy O Dy O O O Dy O", "tags": "01000110010010111010110110011101111010000110111101110000110000011010101022221112112112212212212122211122122221112211111112221112121121212122221111111111111111111111", "positions_angstrom": [[2.609, 7.785, 8.233], [5.671, 5.958, 11.915], [5.663, 5.964, 8.45], [4.306, 8.141, 6.285], [8.296, 1.01, 6.122], [8.166, 1.759, 11.538], [8.766, 3.244, 11.248], [8.242, 5.737, 7.445], [5.286, 4.387, 8.384], [0.558, 7.015, 11.895], [10.488, 8.053, 6.399], [6.395, 3.799, 7.375], [2.336, 3.336, 12.238], [2.153, 3.563, 5.665], [5.434, 3.914, 9.923], [1.369, 9.754, 9.339], [1.13, 4.219, 11.752], [8.825, 5.439, 5.959], [1.267, 8.162, 9.042], [3.838, 4.085, 7.722], [4.872, 0.728, 10.417], [3.008, 8.538, 14.292], [0.274, 1.742, 5.955], [5.075, 3.478, 12.415], [5.788, 10.433, 12.826], [6.728, 1.001, 6.452], [0.624, 3.317, 6.199], [4.491, 0.263, 11.934], [7.739, 6.979, 9.693], [9.277, 3.321, 9.697], [6.477, 1.127, 8.08], [5.841, 0.17, 9.24], [1.366, 5.693, 12.401], [7.146, 10.144, 10.116], [3.569, 3.367, 14.55], [6.797, 8.0, 7.469], [0.359, 3.302, 9.269], [1.538, 8.068, 5.881], [9.853, 0.628, 8.149], [2.889, 5.972, 6.21], [6.051, 10.086, 6.028], [2.311, 9.315, 13.046], [0.945, 1.84, 9.71], [4.785, 4.361, 5.305], [3.725, 1.348, 12.782], [1.162, 4.388, 10.147], [3.689, 2.923, 13.063], [0.248, 0.399, 9.469], [9.567, 6.902, 5.661], [10.098, 3.704, 12.111], [6.914, 9.618, 13.668], [8.268, 0.176, 11.2], [9.976, 4.324, 5.629], [4.895, 9.647, 8.349], [7.15, 6.618, 8.262], [6.222, 2.207, 5.468], [10.231, 1.614, 14.059], [0.92, 7.319, 10.367], [7.487, 4.775, 5.196], [0.604, 3.731, 7.753], [3.409, 4.463, 6.188], [5.507, 8.925, 7.031], [6.265, 3.812, 5.754], [5.875, 4.431, 11.418], [3.431, 9.501, 11.877], [0.049, 7.833, 8.051], [7.54, 4.279, 11.537], [2.859, 7.511, 6.649], [9.532, 6.634, 12.349], [9.984, 9.557, 6.05], [9.752, 10.404, 10.636], [9.77, 0.587, 6.542], [9.209, 3.642, 21.442], [2.216, 8.893, 21.449], [7.459, 10.306, 21.928], [3.959, 1.247, 23.457], [0.378, 4.897, 19.862], [4.006, 1.037, 18.287], [2.256, 3.594, 19.279], [5.711, 2.394, 23.03], [1.968, 5.089, 17.945], [6.02, 4.66, 17.508], [3.964, 8.938, 23.408], [9.512, 5.815, 14.425], [1.492, 7.794, 17.502], [2.212, 6.171, 21.64], [7.462, 6.497, 23.452], [0.49, 7.624, 19.77], [7.46, 5.056, 21.926], [2.211, 3.643, 21.445], [9.35, 4.806, 17.706], [5.714, 3.64, 21.444], [3.96, 10.306, 21.931], [9.181, 7.52, 17.927], [9.21, 8.89, 21.446], [7.755, 3.987, 16.533], [0.462, 6.497, 23.454], [5.709, 0.919, 21.642], [7.461, 1.248, 23.452], [0.723, 5.815, 15.34], [0.298, 6.276, 18.303], [7.076, 2.313, 15.751], [9.21, 2.394, 23.028], [3.962, 3.688, 23.402], [3.901, 7.729, 18.845], [2.213, 7.642, 23.032], [2.211, 0.92, 21.641], [0.46, 1.248, 23.455], [3.963, 6.495, 23.453], [3.901, 2.363, 19.778], [5.609, 10.125, 17.654], [4.111, 4.941, 19.587], [0.461, 10.307, 21.93], [3.961, 5.056, 21.926], [9.3, 8.994, 19.288], [7.254, 9.996, 15.183], [5.638, 3.639, 19.338], [4.775, 6.35, 17.585], [7.47, 4.394, 19.835], [2.367, 10.339, 17.817], [6.462, 7.372, 18.393], [5.712, 7.643, 23.028], [2.211, 2.393, 23.03], [0.46, 8.939, 23.406], [5.66, 8.907, 19.29], [3.95, 10.115, 19.819], [8.916, 10.191, 17.567], [9.211, 0.918, 21.64], [2.166, 8.819, 19.192], [5.709, 8.891, 21.443], [7.237, 0.875, 17.069], [7.462, 9.821, 19.812], [5.712, 6.168, 21.638], [0.55, 2.456, 19.157], [7.458, 8.939, 23.402], [5.537, 7.49, 16.076], [7.461, 3.69, 23.404], [5.875, 1.999, 18.202], [0.458, 3.69, 23.401], [0.461, 5.058, 21.927], [9.212, 7.643, 23.031], [9.212, 6.17, 21.64], [0.413, 10.163, 19.63], [9.328, 3.573, 19.318], [2.206, 4.14, 16.0], [8.144, 9.686, 12.502], [0.454, 0.94, 17.557], [8.485, 2.367, 17.91], [7.677, 7.921, 16.35], [6.498, 8.049, 13.563], [9.259, 3.722, 14.814], [3.672, 5.856, 15.926], [10.127, 2.651, 14.974], [0.565, 0.528, 14.317], [1.081, 8.264, 12.744], [1.446, 0.159, 13.307], [1.057, 8.129, 15.503], [2.788, 2.54, 17.528], [4.615, 6.933, 14.328], [0.459, 2.644, 16.042], [9.451, 7.715, 14.959], [7.781, 5.741, 15.435], [7.476, 7.195, 11.722], [0.553, 10.332, 15.472]]}, "notes_on_the_results": {"known_limit": "Where our DFT code holds a lanthanide's 4f shell in the core, it uses pslibrary's PAW files with an added f projector. That projector was set by agreement with VASP, so a repeat in VASP isn't wholly independent. "}, "run_times": ["melt and quench of 2 cells with the learned potential PET-MAD, 64 runs (164 atoms): 3,274 to 5,510 s each on 4 vCPUs (AMD EPYC).", "r²SCAN relaxation in our DFT code, 128 runs (164 atoms): 138 to 979 s each on 16 vCPUs (AMD EPYC, Intel Xeon).", "HSE06 single point in our DFT code, 4 runs (164 atoms): 504 to 807 s each on 16 vCPUs (AMD EPYC)."]}